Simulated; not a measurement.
{"formula": "Pt6Cu5Ge", "space_group": "Cmmm", "property": "Bader charges", "method": {"name": "r²SCAN, with Bader's analysis of the density", "program": "our DFT code", "known_error": "In our tests on over 100 crystals, our DFT code's and VASP's mean charges of an element differed by 0.01 e in the median, and by about 0.3 e at most, in perchlorates, where our DFT code's match a calculation with all the electrons."}, "notes": ["A Bader charge is not an oxidation state: in a salt it's usually smaller, and in an alloy it also counts how the atoms share the space.", "Our own script averages the atoms' charges, and gives any maximum of the density on a bond between two like atoms of a non-metal or metalloid to those atoms.", "Electrons between the atoms, as in an electride, count as an atom's unless the density has a maximum there.", "The values leave out spin–orbit coupling."], "structure": {"cell": {"a": 3.977, "b": 11.919, "c": 6.9}, "sites": [["Pt", "4k", 0, 0, 0.2615], ["Pt", "8n", 0, 0.3345, 0.2484], ["Cu", "2b", 0.5, 0, 0], ["Cu", "4i", 0, 0.165, 0], ["Cu", "4j", 0, 0.1755, 0.5], ["Ge", "2c", 0.5, 0, 0.5]], "relaxed_in": "r²SCAN", "starting_structure": "a calculated one from the Alexandria database"}, "values": {"mean_charges_e": {"Pt": -0.47, "Cu": 0.4, "Ge": 0.82}, "mean_basin_volumes_Å3": {"Pt": 17.0, "Cu": 10.1, "Ge": 11.1}}, "ground_state": {"method": "r²SCAN", "program": "our DFT code", "energy_above_hull_meV_per_atom": 0, "magnetic_order": "none"}, "run_times": {"this_property": ["Our DFT code, r²SCAN single point with Bader charges (12 atoms, 540 k-points): 66 s on 4 vCPUs (AMD EPYC)."]}}